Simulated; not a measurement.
{"formula": "V2FeNi9", "space_group": "P4/mmm", "property": "magnetocrystalline anisotropy and orbital moments", "method": {"name": "r²SCAN with spin–orbit coupling, in the projected form, by second variation, summed by tetrahedra", "program": "dft", "known_error": "On 20 ferromagnetic metals in our tests, given their measured structures and orders, it had the measured easy direction for 16 and the anisotropy constant within a factor of two for 10, but another order can reverse its sign. r²SCAN has no unique form for spins that can tilt. On 60 random magnets with small cells, in the DFT code but with smearing, older PAW data and coarser k-meshes, the spin–orbit part in its multicollinear form, which we trust less, differed from the projected form's by a median of 21%, and had the other sign for 6. In the projected form, second variation came within 10% of self-consistent runs for 56 of the 58 of those that had both."}, "notes": ["The anisotropy field is 2K/M, the magnetic hardness is √(K/μ₀M²), and the bound on the energy product is for a coercivity as large as that field.", "The anisotropy is for 0 K, and includes the dipolar energy. We haven't tested the orbital moments against measurements.", "An element's sites are numbered as they come in the structure.", "The remaining notes are on the crystal's structure and ground state.", "r²SCAN puts the magnetic metals Cr, Fe and Co too low in energy beside many of their compounds, so one that has been made can seem unstable, most of all where that element is among its competing phases.", "r²SCAN can give a metal moments that are too large, or that the real one lacks, and can choose the wrong order."], "caution": "The crystal's structure or ground state is in some doubt; see the notes after the results.", "values": {"anisotropy_constant_MJ_per_m3": 0.29, "anisotropy_energy_meV_per_magnetic_atom": 0.058, "easy_axis": "c", "direction_is_clear_of_the_k_point_error": true, "anisotropy_field_T": 1.3, "magnetic_hardness_parameter": 1.08, "bound_on_the_energy_product_kJ_per_m3": 61, "spin_magnetisation_T": 0.55, "orbital_moments_μB": {"spins along c": {"V": -0.012, "Fe": 0.056, "Ni1": 0.039, "Ni2": 0.009, "Ni3": 0.011, "Ni4": 0.018}, "spins along a": {"V": -0.001, "Fe": 0.054, "Ni1": 0.043, "Ni2": 0.006, "Ni3": 0.008, "Ni4": 0.017}}}, "structure": {"cell": {"a": 3.511, "c": 10.605}, "sites": [["V", "2g", 0, 0, 0.3296], ["Fe", "1a", 0, 0, 0], ["Ni", "1c", 0.5, 0.5, 0], ["Ni", "2e", 0, 0.5, 0.5], ["Ni", "2h", 0.5, 0.5, 0.3349], ["Ni", "4i", 0, 0.5, 0.1678]], "relaxed_in": "r²SCAN", "starting_structure": "a calculated one from the Alexandria database"}, "ground_state": {"method": "r²SCAN", "program": "dft", "energy_above_hull_meV_per_atom": 44, "magnetic_order": "ferromagnetic", "kind_of_order_is_decided_in_this_method": false}, "notes_on_the_results": {"notes": ["Spin–orbit coupling is added to the collinear state by second variation. In r²SCAN the spin moments within atomic spheres are V 0.59, Fe 3.29, Ni1 0.66, Ni2 −0.05, Ni3 −0.07, Ni4 0.36 μB. The magnetic atoms are taken to be those of V, Fe and Ni1.", "The easy axis is c. Spins at right angles to it, along a, cost 0.058 meV per magnetic atom more, so K = 0.287 MJ/m³, to within about 0.060 from the k-points and how they are summed.", "In meV per magnetic atom, the energy along a less that along c is made of +0.055 from spin–orbit coupling in second variation with smearing, +0.024 from removing the smearing and −0.021 from the dipolar fields between the atoms (without a sample's shape). Half the change in each element's spin–orbit energy is V +0.020, Fe +0.007, Ni +0.027. That splits what two elements cause together equally between them, and would add up to the first part if second order were exact.", "Orbital moments are means over a site's atoms, projected on orthogonalised (Löwdin) atomic orbitals, in second variation, and positive where parallel to the atom's spin.", "The dipolar part is summed over the spin density of the run without spin–orbit coupling. It leaves out each atom's field on itself, taking an atom to be all the points that lie nearest to it.", "In its projected form, r²SCAN sees the spin density only along the direction that is being tested, so a tilt of the spins away from that direction has no exchange field.", "The finest k-mesh has 2,304 points. The directions' energies are summed on it by tetrahedra, which have no smearing but converge more slowly with the k-mesh. The density, the spin and orbital moments and the elements' shares have a Gaussian smearing of 0.1 eV. The PAW data and the cutoff, of 561 eV, are the defaults of the DFT code.", "The remaining notes are on the crystal's structure and ground state.", "The magnetic order is undecided, since the lowest states are too close to rank with confidence."]}, "run_times": {"this_property": ["r²SCAN single point (12 atoms, 288 k-points, spin-polarised): 67 s on 4 vCPUs (Intel Xeon).", "NumPy and SciPy, dipolar sum over the spin density: 12 s on 4 vCPUs (Intel Xeon).", "r²SCAN single point with force-theorem magnetic anisotropy, continued from the converged state (12 atoms, 288 k-points, 2,304-point k-mesh for the non-self-consistent bands, spin-polarised): 8.0 min on 4 vCPUs (Intel Xeon).", "Together these used 37 vCPU-minutes."]}}